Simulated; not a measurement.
{"material": "amorphous Dy₀.₇La₀.₃O₁.₅ on 4H-SiC", "family": "amorphous insulators on GaN and silicon carbide", "design": {"channel": "4H-SiC", "host": "Dy", "guest": "La", "share": 0.3, "nitrogen": 0}, "what": "one cell of amorphous Dy₀.₇La₀.₃O₁.₅", "formula": "Dy28La12O60", "method": "Quenched from the melt with the learned potential PET-MAD, which also gave the vibrations, and relaxed with its cell in r²SCAN (our DFT code). The gap with vibrations is from one snapshot, so its difference from the gap at rest is noisy. A gap is at Γ. It passes over one filled level for every 20 anions, and up to as many empty ones that are spread over fewer than ten atoms. The optical permittivity is from r²SCAN in VASP.", "check_against_measurements": {"summary": "Barriers for holes were compared with 18 photoemission values from three groups, mostly of simple oxides on GaN. A change of insulator within one group's values was 0.63 eV off, against 1.03 eV for predicting no change, but among the metal oxides alone it was hardly better than predicting no change. Barriers for electrons failed the same check (1.6 eV off, no better than no change), and oxynitrides, the interface's own dipole and the other properties are unchecked.", "properties": {"barrier for holes": {"bar": "missed, with an error in a change of 0.63 eV, where 0.5 was allowed and predicting no change gives 1.03", "least_change_taken_as_resolved": "0.65 eV"}}, "failed": {"barrier for electrons": "an error in a change of 1.63 eV, against a bar of 0.50 and 1.60 for predicting no change"}}, "known_limit": "Against 12 measured cases on GaN and SiC, ten of this method's conduction edges were within about 0.8 eV, as often high as low. MgO's was about 3 eV too low, and that of an oxide of Al and Ti 1.5 eV too high. So a change in the barrier for electrons between insulators was no better than predicting none. Where our DFT code holds a lanthanide's 4f shell in the core, it uses pslibrary's PAW files with an added f projector. That projector was set by agreement with VASP, so a repeat in VASP isn't wholly independent.", "caveats": ["The learned potential treated Dy as Y. DFT has Dy with its 4f shell in the core, so the edges leave out any 4f levels.", "By our own rule, a cell is partly crystallised if its cations' strongest Bragg peak is over half a perfect crystal's. Glassy ones have 0.15 to 0.4 of it, and some lie between.", "The hybrid's gaps of these glasses can miss those of real films by about 2 eV either way. Silica's is 9.9 eV against a measured 8.9 (Afanas'ev and Stesmans, 2000), and MgO's barriers on GaN are 2.3 eV for holes and 0.1 for electrons, against a measured 1.2 and 2.8 (Supardan and colleagues, 2019)."], "quench_ps": 13.8, "partly_crystallised": true, "density_g_cm3": 7.652, "optical_permittivity_zz": 4.079, "gap_ev": {"r2scan": 3.93, "hse06": 4.926, "dielectric_dependent_pbe0": 5.616, "dielectric_dependent_pbe0_with_vibrations": 5.372}, "cations": {"Dy": {"anions_around": 6.25, "median_bond_angstrom": 2.285}, "La": {"anions_around": 6.5, "median_bond_angstrom": 2.477}}, "largest_force_left_ev_angstrom": 0.045, "structure_from_learned_potential": {"lattice_angstrom": [[11.685, 0.0, 0.0], [0.0, 11.685, 0.0], [0.0, 0.0, 11.685]], "sites_fractional": [["O", 0.9095, 0.6502, 0.209], ["La", 0.004, 0.8275, 0.1488], ["O", 0.9814, 0.3871, 0.2729], ["O", 0.1646, 0.7328, 0.2631], ["Dy", 0.6929, 0.1332, 0.871], ["La", 0.2105, 0.9139, 0.3629], ["O", 0.9998, 0.895, 0.3511], ["Dy", 0.8583, 0.3636, 0.4403], ["O", 0.0526, 0.4722, 0.8285], ["O", 0.2197, 0.5363, 0.174], ["Dy", 0.747, 0.9968, 0.1154], ["O", 0.214, 0.1235, 0.7744], ["La", 0.7481, 0.623, 0.6469], ["O", 0.0691, 0.1401, 0.259], ["O", 0.4627, 0.5508, 0.7498], ["Dy", 0.141, 0.3039, 0.3346], ["Dy", 0.8757, 0.3814, 0.7906], ["Dy", 0.0612, 0.67, 0.8289], ["O", 0.5966, 0.0426, 0.4804], ["Dy", 0.1945, 0.1066, 0.1187], ["O", 0.8894, 0.4502, 0.6198], ["O", 0.0009, 0.2405, 0.7433], ["La", 0.2445, 0.9107, 0.8819], ["Dy", 0.584, 0.4171, 0.814], ["O", 0.0685, 0.8702, 0.7897], ["O", 0.834, 0.0909, 0.2602], ["O", 0.6039, 0.0028, 0.9816], ["O", 0.3279, 0.7799, 0.4524], ["O", 0.8969, 0.9852, 0.5777], ["La", 0.9944, 0.8105, 0.5507], ["La", 0.4021, 0.7129, 0.6281], ["O", 0.2692, 0.2661, 0.193], ["Dy", 0.4656, 0.0064, 0.1176], ["O", 0.6816, 0.7878, 0.7634], ["O", 0.2051, 0.6264, 0.6936], ["O", 0.4051, 0.5806, 0.0169], ["O", 0.0297, 0.2572, 0.4808], ["O", 0.2859, 0.2456, 0.4587], ["O", 0.2177, 0.7044, 0.9259], ["La", 0.6974, 0.9295, 0.617], ["Dy", 0.3841, 0.3867, 0.5554], ["Dy", 0.0614, 0.5684, 0.2855], ["Dy", 0.9551, 0.0757, 0.4125], ["O", 0.3981, 0.8503, 0.7785], ["O", 0.1865, 0.4802, 0.4176], ["O", 0.446, 0.5473, 0.4809], ["La", 0.5251, 0.834, 0.3731], ["O", 0.6842, 0.7467, 0.0012], ["Dy", 0.5958, 0.4695, 0.3416], ["Dy", 0.6733, 0.1438, 0.3392], ["O", 0.3392, 0.0772, 0.9917], ["O", 0.7812, 0.2024, 0.4865], ["O", 0.7256, 0.3304, 0.2834], ["O", 0.9489, 0.6996, 0.9735], ["O", 0.1787, 0.9085, 0.0882], ["O", 0.912, 0.7077, 0.7176], ["O", 0.4264, 0.4275, 0.2702], ["Dy", 0.2798, 0.7207, 0.1026], ["Dy", 0.6176, 0.2057, 0.5978], ["O", 0.3397, 0.0388, 0.2614], ["O", 0.3042, 0.3686, 0.9184], ["O", 0.8021, 0.7787, 0.5141], ["Dy", 0.3234, 0.5983, 0.3493], ["O", 0.0712, 0.2085, 0.0144], ["O", 0.6355, 0.6717, 0.2911], ["La", 0.4038, 0.1793, 0.8317], ["O", 0.5676, 0.0806, 0.7388], ["Dy", 0.8305, 0.8168, 0.8809], ["La", 0.0868, 0.4926, 0.5988], ["O", 0.7427, 0.5197, 0.4509], ["La", 0.983, 0.045, 0.7473], ["O", 0.6324, 0.4969, 0.1207], ["O", 0.9866, 0.626, 0.4507], ["O", 0.5464, 0.1819, 0.1924], ["Dy", 0.9287, 0.2419, 0.1355], ["O", 0.433, 0.8319, 0.0355], ["O", 0.7424, 0.5173, 0.8283], ["Dy", 0.6586, 0.3113, 0.1001], ["O", 0.8046, 0.9962, 0.8041], ["Dy", 0.8068, 0.6719, 0.3655], ["O", 0.1256, 0.0177, 0.5189], ["O", 0.4859, 0.3097, 0.6895], ["O", 0.2282, 0.3587, 0.6689], ["O", 0.5686, 0.7813, 0.5513], ["O", 0.5333, 0.2962, 0.447], ["Dy", 0.5505, 0.8483, 0.8869], ["Dy", 0.1676, 0.1882, 0.5945], ["Dy", 0.4075, 0.2232, 0.3138], ["Dy", 0.5513, 0.6691, 0.1144], ["O", 0.7736, 0.1661, 0.0437], ["Dy", 0.3411, 0.4209, 0.1041], ["O", 0.6105, 0.9537, 0.2367], ["O", 0.7186, 0.2815, 0.7501], ["O", 0.8473, 0.3765, 0.0194], ["O", 0.5589, 0.2801, 0.9388], ["La", 0.8158, 0.565, 0.0417], ["Dy", 0.3096, 0.5483, 0.85], ["O", 0.4145, 0.7164, 0.2375], ["Dy", 0.1364, 0.3005, 0.8596], ["O", 0.8869, 0.9224, 0.0303]]}, "structure_after_r2scan": {"lattice_angstrom": [[11.968, -0.141, -0.063], [-0.141, 11.203, -0.386], [-0.063, -0.386, 11.63]], "sites_fractional": [["O", 0.9165, 0.6442, 0.2011], ["La", 0.9995, 0.8387, 0.1539], ["O", 0.9833, 0.3679, 0.2641], ["O", 0.1649, 0.7375, 0.2712], ["Dy", 0.6787, 0.148, 0.8769], ["La", 0.2121, 0.9281, 0.3637], ["O", 0.9522, 0.8757, 0.357], ["Dy", 0.8566, 0.3737, 0.4263], ["O", 0.0522, 0.4819, 0.8124], ["O", 0.2298, 0.5394, 0.168], ["Dy", 0.7384, 0.9896, 0.0993], ["O", 0.214, 0.1079, 0.7743], ["La", 0.7526, 0.6187, 0.6411], ["O", 0.0764, 0.1082, 0.2644], ["O", 0.4523, 0.5442, 0.7338], ["Dy", 0.14, 0.2897, 0.345], ["Dy", 0.8775, 0.377, 0.7693], ["Dy", 0.06, 0.6771, 0.8301], ["O", 0.6046, 0.0368, 0.4777], ["Dy", 0.1988, 0.0984, 0.1188], ["O", 0.889, 0.451, 0.6094], ["O", 0.0093, 0.2317, 0.7499], ["La", 0.2501, 0.9102, 0.876], ["Dy", 0.5849, 0.4425, 0.8484], ["O", 0.0744, 0.8762, 0.7885], ["O", 0.8345, 0.0901, 0.255], ["O", 0.5902, 0.0197, 0.9851], ["O", 0.3357, 0.7955, 0.4508], ["O", 0.9024, 0.9985, 0.6049], ["La", 0.9954, 0.8256, 0.5675], ["La", 0.4078, 0.7181, 0.6253], ["O", 0.2665, 0.2716, 0.2013], ["Dy", 0.4632, 0.002, 0.1213], ["O", 0.6717, 0.7755, 0.7654], ["O", 0.2041, 0.6386, 0.682], ["O", 0.4186, 0.5611, 0.9938], ["O", 0.0274, 0.2641, 0.4883], ["O", 0.282, 0.2427, 0.4672], ["O", 0.2222, 0.6922, 0.9203], ["La", 0.705, 0.9322, 0.6273], ["Dy", 0.3883, 0.3912, 0.5748], ["Dy", 0.0617, 0.5605, 0.2768], ["Dy", 0.9429, 0.0729, 0.425], ["O", 0.4026, 0.866, 0.7736], ["O", 0.1823, 0.4825, 0.4048], ["O", 0.4335, 0.545, 0.467], ["La", 0.5312, 0.8398, 0.3736], ["O", 0.6859, 0.7862, 0.0143], ["Dy", 0.5873, 0.486, 0.3662], ["Dy", 0.675, 0.1392, 0.3361], ["O", 0.3408, 0.0741, 0.9964], ["O", 0.7805, 0.2097, 0.4852], ["O", 0.7165, 0.3421, 0.2867], ["O", 0.9491, 0.7018, 0.9762], ["O", 0.1844, 0.8969, 0.092], ["O", 0.9108, 0.7157, 0.7243], ["O", 0.4789, 0.4058, 0.2237], ["Dy", 0.284, 0.7195, 0.097], ["Dy", 0.6152, 0.2094, 0.602], ["O", 0.3425, 0.0406, 0.2647], ["O", 0.2795, 0.3565, 0.9222], ["O", 0.8059, 0.7788, 0.5273], ["Dy", 0.3104, 0.6191, 0.349], ["O", 0.0651, 0.1607, 0.007], ["O", 0.6441, 0.6627, 0.281], ["La", 0.3923, 0.1822, 0.8298], ["O", 0.5725, 0.0757, 0.7339], ["Dy", 0.8193, 0.8032, 0.8855], ["La", 0.0868, 0.4959, 0.5879], ["O", 0.7466, 0.5323, 0.449], ["La", 0.976, 0.0447, 0.8225], ["O", 0.649, 0.4974, 0.042], ["O", 0.9807, 0.6111, 0.4398], ["O", 0.5409, 0.1697, 0.205], ["Dy", 0.9289, 0.2189, 0.1313], ["O", 0.439, 0.82, 0.0288], ["O", 0.761, 0.5251, 0.8332], ["Dy", 0.6234, 0.3182, 0.1211], ["O", 0.7857, 0.9928, 0.8271], ["Dy", 0.8192, 0.6888, 0.36], ["O", 0.1136, 0.0164, 0.5095], ["O", 0.4854, 0.3081, 0.7028], ["O", 0.2342, 0.3732, 0.6781], ["O", 0.5733, 0.7748, 0.5452], ["O", 0.5294, 0.3061, 0.4578], ["Dy", 0.5501, 0.8581, 0.8825], ["Dy", 0.1537, 0.1885, 0.6152], ["Dy", 0.4063, 0.2311, 0.3181], ["Dy", 0.5602, 0.6673, 0.1038], ["O", 0.7587, 0.1877, 0.0541], ["Dy", 0.345, 0.4164, 0.094], ["O", 0.6163, 0.9485, 0.2309], ["O", 0.7111, 0.2913, 0.7585], ["O", 0.9329, 0.3604, 0.9844], ["O", 0.543, 0.2842, 0.9443], ["La", 0.8423, 0.5378, 0.0317], ["Dy", 0.2967, 0.5297, 0.8287], ["O", 0.4212, 0.7057, 0.2304], ["Dy", 0.1007, 0.3166, 0.8972], ["O", 0.8992, 0.9425, 0.0236]]}, "run_times": ["r²SCAN and HSE06 on the channel's crystal in our DFT code (8 atoms): 8 s on 16 vCPUs (Intel Xeon).", "melt, quench and vibrations of the glass with PET-MAD, 6 runs (100 atoms): 828 to 2,396 s each on 4 vCPUs (AMD EPYC, Intel Xeon).", "r²SCAN relaxation of the glass in our DFT code, 6 runs (100 atoms): 415 to 586 s each on 16 vCPUs (AMD EPYC, Intel Xeon).", "levels of the glass in our DFT code, once with HSE06 and twice with dielectric-dependent PBE0, 6 runs (100 atoms): 268 to 704 s each on 16 vCPUs (AMD EPYC, Intel Xeon).", "melt and quench of the insulator on the channel with PET-MAD, 10 runs (270 atoms): 791 to 1,910 s each on 16 vCPUs (AMD EPYC, Intel Xeon).", "r²SCAN relaxation of the stack in our DFT code, 10 runs (366 atoms): 298 to 486 s each on 16 vCPUs (AMD EPYC, Intel Xeon)."]}